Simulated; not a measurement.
{"formula": "Ba6NiPdAu2", "space_group": "R3", "property": "electric field gradients and quadrupole couplings", "method": {"name": "r²SCAN", "program": "our DFT code", "known_error": "These runs use's own PAW data, which differ from the ground state's."}, "notes": ["The gradients are for atoms at rest. Vzz is the tensor's principal value of largest size. A coupling is the size of eQVzz/h, for the isotope's tabulated quadrupole moment Q (Stone, IAEA, INDC(NDS)-0833, 2021). A site's number counts its element's sites in the structure's order.", "Spin–orbit coupling is left out, which can move the gradients at and beside Au. In our tests it moved some heavy elements' by next to nothing, and Bi's in Bi₂Se₃ by over half."], "caution": "Some of these results are doubtful; see the notes after them.", "structure": {"cell": {"a": 7.995, "c": 22.389}, "sites": [["Ba", "9b", 0.0014, 0.3572, 0], ["Ba", "9b", 0.0103, 0.6494, 0.4983], ["Ni", "3a", 0, 0, 0.7455], ["Pd", "3a", 0, 0, 0.2458], ["Au", "3a", 0, 0, 0.4248], ["Au", "3a", 0, 0, 0.9262]], "relaxed_in": "r²SCAN", "starting_structure": "a calculated one from the Alexandria database"}, "values": {"sites": {"Ba1": {"Vzz_1e21_V_per_m2": 4.93, "asymmetry": 0.65, "isotope": "137Ba", "quadrupole_coupling_size_MHz": 28.2, "highest_NQR_line_MHz": 15.0}, "Ba2": {"Vzz_1e21_V_per_m2": 5.65, "asymmetry": 0.82, "isotope": "137Ba", "quadrupole_coupling_size_MHz": 32.3, "highest_NQR_line_MHz": 17.8}, "Ni": {"Vzz_1e21_V_per_m2": 0.34, "asymmetry": 0.0, "isotope": "61Ni", "quadrupole_coupling_size_MHz": 1.33, "highest_NQR_line_MHz": 0.663}, "Pd": {"Vzz_1e21_V_per_m2": -0.18, "asymmetry": 0.0, "isotope": "105Pd", "quadrupole_coupling_size_MHz": 2.88, "highest_NQR_line_MHz": 0.865}, "Au1": {"Vzz_1e21_V_per_m2": -2.31, "asymmetry": 0.0, "Vzz_axis": "along c", "isotope": "197Au", "quadrupole_coupling_size_MHz": 30.5, "highest_NQR_line_MHz": 15.3}, "Au2": {"Vzz_1e21_V_per_m2": -5.63, "asymmetry": 0.0, "Vzz_axis": "along c", "isotope": "197Au", "quadrupole_coupling_size_MHz": 74.4, "highest_NQR_line_MHz": 37.2}}}, "ground_state": {"method": "r²SCAN", "program": "our DFT code", "energy_above_hull_meV_per_atom": 87, "magnetic_order": "none"}, "notes_on_the_results": {"notes": ["At Au1, a coarser mesh of k-points changes the gradient by 7%.", "By Löwdin's projections in our DFT code, Au1's d orbitals hold 9.71 electrons, and dxy + dx²−y² − (dxz + dyz)/2 − dz² is 0.00, with z along the axis of Vzz; Au2's d orbitals hold 9.71 electrons, and dxy + dx²−y² − (dxz + dyz)/2 − dz² is 0.00, with z along the axis of Vzz. These counts move charge from anions to cations, so they compare only between sites with like neighbours, and to about 0.03 electron. A positive imbalance makes Vzz more positive, but uneven p orbitals, which aren't counted, often outweigh it.", "The gradient at Pd is what is left of large parts that cancel. In our repeats of gradients over 0.3 × 10²¹ V/m² that passed our other checks, our DFT code's and VASP's sizes differed by over a quarter at 3 of 36 sites of Pd.", "The gradient at Au1 and Au2 is less sure than the known error says. Those of linear gold(I) were 11 to 38% too small, and those of square-planar gold(III) up to 1.9 mm/s off, most of all where the measured one is near zero.", "The gradient at Ni is less sure than the known error says. In our repeats of gradients over 0.3 × 10²¹ V/m² that passed our other checks, our DFT code's and VASP's sizes differed by over a quarter at 17 of 48 sites of Ni, against 4% of the sites of most other elements.", "At Ba1, Ba2, Ni and Pd, a coarser mesh of k-points may change the gradient by up to a quarter, or by 0.04 × 10²¹ V/m² where it is small.", "Where the asymmetry is near 1, Vzz's sign and axis say little."]}, "run_times": {"this_property": ["Our DFT code, r²SCAN single point with electric field gradients (10 atoms, 11×11×11 k-mesh): 66 s on 16 vCPUs (Intel Xeon).", "Our DFT code, r²SCAN single point with electric field gradients on a coarser k-mesh as a check (10 atoms, 448 k-points): 8.7 min on 4 vCPUs (Intel Xeon).", "Our DFT code, r²SCAN single point (10 atoms, 245 k-points): 33 s on 16 vCPUs (AMD EPYC).", "Together these used 61 vCPU-minutes."]}}